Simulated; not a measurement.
{"material": "amorphous SiO₂/largely crystalline HfO₂ with an oxide layer of 75% Pm and 25% Mg", "family": "dipole layers between amorphous silica and largely crystalline hafnia", "design": {"dopant": "Pm", "codopant": "Mg", "share": 25}, "added_cations_1e14_per_cm2": {"Mg": 1.81, "Pm": 5.44}, "method": "Learned potentials made this structure. NEP89 quenched the two films, and PET-MAD relaxed them, and then, with every mass set to 25 u, melted the middle of the stack at 5000 K, held it at 3200 K for 4.5 ps, cooled it to 1400 K in 9 ps and then to 100 K, and relaxed it. r²SCAN in our DFT code at 500 eV (PAW, Γ point, dipole correction) then relaxed it for up to 12 steps, towards 0.12 eV/Å. Atoms tagged 0 stayed where the potentials put them, and those tagged 2 moved as one body. The undoped stacks' and crystalline oxides' values were calculated beforehand in our DFT code, with the same PAW files. A threshold shift is the vacuum step of a blank, which is the same stack with a layer of HfO₂, less this stack's. The learned potential is poor for open 4f shells, so it melted La in place of Pm, and only the DFT relaxation tells the two apart. There Pm is trivalent, with its 4f electrons held in the core, so their levels are left out of the gap.", "check_against_measurements": "This method missed its check: for six elements, differences between mean shifts were 0.32 V off, where 0.25 was allowed and predicting no change gives 0.44. That supports a large change's direction, and not its size. The other quantities are unchecked. No measured shift was compared for Pm.", "limits": "There is no silicon channel, gate metal or fixed charge, and the layer was put at the interface by hand. The potentials have no explicit long-range electrostatics. PET-MAD's energies favour large dipoles more than r²SCAN's do, so it probably exaggerates differences between layers. The slab's free faces can set its gap. The melt's height is fixed by an assumed volume for each oxide, which the added thickness mostly repeats.", "note": "This is one small glass. Its step scatters from glass to glass by 0.6 to 1.2 V, depending on the layer, so only the mean of many is a prediction. A state's shares are as our DFT code divides it among the atoms, and another division would give other shares.", "caution": "Some of these results are doubtful; see the notes after them.", "zero_of_the_shifts": "The blank only adds HfO₂ to HfO₂, which should shift nothing, yet its vacuum step lies 0.26 ± 0.05 V from that of the stack with no layer, for an unknown cause. So the zero of these shifts is unsure by about that much, and those from the blank were mostly more negative than the measured ones.", "threshold_shift_of_all_cells_V": {"mean": -0.619, "standard_error": 0.078, "cells": 128, "mean_from_the_stack_with_no_layer": -0.355}, "r2SCAN": {"vacuum_step_hafnia_less_silica_eV": -2.551, "slab_gap_eV": 3.377, "highest_filled_state_shares": {"O": 0.95, "Si": 0.02, "Hf": 0.01, "Mg": 0.0, "Pm": 0.02}, "lowest_empty_state_shares": {"O": 0.41, "Si": 0.0, "Hf": 0.59, "Mg": 0.0, "Pm": 0.01}, "threshold_shift_V": 1.255, "largest_force_left_eV_per_angstrom": 0.06, "dopants": {"Mg": {"effective_coordination_number": 4.15, "oxygen_bond_angstrom": 1.996, "share_of_its_oxygens_on_Si": 0.71, "share_of_its_oxygens_on_Hf": 0.14}, "Pm": {"effective_coordination_number": 5.51, "oxygen_bond_angstrom": 2.393, "share_of_its_oxygens_on_Si": 0.38, "share_of_its_oxygens_on_Hf": 0.66}}, "Si_O_Si_bridges": 39, "oxygens_on_one_Si": 18, "O_O_bonds": 0}, "structure_from_the_learned_potentials": {"cell_angstrom": [10.5, 10.5, 29.0], "elements": "O O Si O O O O Si O O O Si O O O Si O Si Si O O O O O O O Si O Si Si O O O Si O O Si O Si O Si O O O O Si O O Si O Si O O O O Si O O Si O O Si Si O O Si Si O Si Si O O O O Hf O O O O O O O O O Hf Hf O Hf Hf O O Hf O Hf O O O Hf O Hf Hf O O O O O O Hf Hf O O O Hf Hf O O Hf O Hf O O Hf O O O Hf O O O O Hf Hf O Hf O O O Hf O O O O Hf Hf O Mg O Pm Pm O O O O Pm Mg O O Pm O O O Pm Pm", "tags": "1000100110000110010010110010011010101111100110011111001110000100111100112212111222122212111221121121212122212211121212112222122111122211211121211111111111111111111", "positions_angstrom": [[6.45, 9.199, 9.832], [10.329, 9.98, 5.424], [3.38, 1.358, 6.128], [6.757, 5.049, 8.321], [10.111, 0.047, 12.313], [6.169, 8.656, 5.624], [4.841, 9.188, 7.806], [3.03, 1.791, 14.848], [3.199, 6.828, 11.776], [3.032, 5.545, 5.199], [8.821, 7.913, 5.5], [7.364, 7.682, 6.168], [7.902, 3.769, 6.352], [7.964, 7.341, 10.428], [3.384, 2.097, 10.573], [0.332, 0.782, 6.243], [10.494, 8.426, 7.533], [4.184, 2.084, 9.153], [10.331, 9.633, 8.622], [9.469, 2.91, 8.348], [9.023, 4.343, 10.537], [4.723, 3.605, 8.948], [4.785, 6.248, 9.707], [5.175, 0.809, 9.407], [10.488, 4.592, 6.644], [1.016, 7.548, 5.234], [10.157, 3.577, 9.682], [3.54, 8.05, 5.862], [9.413, 3.357, 6.788], [4.378, 7.366, 10.815], [0.73, 4.806, 15.285], [0.295, 0.471, 7.846], [0.316, 2.496, 10.653], [10.304, 8.426, 5.902], [2.052, 0.321, 11.822], [1.853, 0.997, 5.807], [0.822, 9.8, 11.558], [5.606, 7.648, 11.889], [3.464, 1.14, 11.906], [7.046, 2.282, 15.974], [10.446, 5.527, 14.051], [9.912, 2.078, 5.92], [6.963, 6.157, 5.864], [6.234, 4.471, 10.925], [0.806, 4.634, 9.113], [3.625, 4.202, 5.965], [1.872, 6.428, 7.365], [0.701, 9.463, 9.978], [7.719, 8.439, 9.235], [3.962, 8.799, 10.154], [5.637, 4.839, 9.499], [1.487, 1.239, 15.053], [3.558, 1.579, 7.734], [3.666, 2.724, 5.276], [9.208, 1.767, 14.476], [5.035, 9.71, 9.304], [4.717, 0.254, 12.183], [4.324, 0.111, 5.66], [2.386, 6.914, 5.881], [5.187, 4.408, 6.333], [7.48, 7.823, 7.767], [7.286, 7.539, 11.918], [4.714, 9.126, 6.205], [2.556, 3.998, 7.189], [9.692, 6.832, 14.614], [7.58, 1.948, 14.435], [2.064, 7.221, 12.879], [9.598, 4.381, 13.298], [6.7, 4.818, 6.71], [1.29, 4.928, 7.601], [7.148, 2.954, 13.278], [8.808, 9.613, 9.116], [6.436, 5.739, 23.736], [1.186, 8.493, 21.976], [1.242, 3.584, 19.476], [1.177, 5.766, 21.784], [4.24, 8.915, 17.375], [9.968, 4.534, 20.108], [1.794, 5.32, 18.482], [4.69, 8.495, 21.964], [4.688, 0.52, 21.779], [6.436, 0.489, 23.732], [9.168, 7.311, 19.592], [2.933, 5.741, 23.73], [9.938, 9.613, 22.273], [8.184, 1.776, 23.369], [3.211, 4.226, 20.161], [8.184, 7.025, 23.366], [1.161, 0.418, 19.632], [9.816, 9.575, 15.533], [8.938, 5.918, 17.332], [4.686, 1.778, 23.363], [4.684, 3.244, 21.974], [4.478, 9.123, 19.299], [3.639, 7.24, 19.5], [9.935, 8.178, 23.801], [6.312, 5.479, 18.801], [8.235, 9.102, 19.304], [6.433, 8.18, 23.788], [2.146, 4.498, 16.553], [4.685, 7.03, 23.358], [0.759, 7.785, 17.254], [6.433, 2.93, 23.797], [10.314, 1.973, 19.682], [1.181, 3.241, 21.973], [9.933, 5.736, 23.736], [8.192, 8.49, 21.976], [7.843, 4.411, 12.097], [9.931, 4.36, 22.266], [9.932, 2.928, 23.794], [5.651, 8.648, 14.827], [6.411, 5.161, 15.784], [4.206, 5.508, 18.82], [2.932, 4.361, 22.266], [7.101, 0.408, 14.249], [2.939, 8.18, 23.787], [6.486, 3.876, 17.149], [9.939, 0.488, 23.745], [8.25, 2.098, 19.829], [3.964, 0.596, 15.393], [2.933, 2.929, 23.793], [2.938, 9.613, 22.262], [8.191, 0.514, 21.788], [4.687, 5.765, 21.781], [8.097, 0.575, 18.636], [1.184, 1.777, 23.365], [2.94, 0.489, 23.73], [3.28, 3.233, 15.526], [2.767, 7.566, 14.301], [6.396, 9.12, 20.089], [4.543, 2.241, 19.78], [6.436, 4.362, 22.268], [8.182, 3.237, 21.973], [1.182, 7.027, 23.365], [1.16, 3.034, 17.557], [10.086, 9.648, 20.14], [8.183, 5.764, 21.784], [8.395, 5.536, 19.106], [2.686, 9.586, 20.129], [4.909, 0.59, 18.808], [1.181, 0.518, 21.784], [3.79, 5.724, 16.862], [6.442, 9.613, 22.262], [9.487, 7.696, 16.399], [1.158, 0.026, 17.721], [8.94, 9.953, 13.764], [7.724, 8.869, 12.66], [2.233, 9.301, 15.968], [10.1, 1.332, 16.605], [3.102, 2.116, 13.212], [6.423, 2.753, 20.312], [7.914, 8.636, 17.426], [1.146, 8.438, 12.364], [1.119, 7.328, 19.54], [5.966, 9.714, 13.137], [2.493, 1.911, 19.802], [1.127, 5.914, 12.989], [5.976, 10.275, 16.409], [4.75, 3.402, 18.12], [7.451, 6.215, 12.826], [8.146, 3.468, 18.344], [0.462, 2.273, 12.829], [5.087, 6.578, 14.684]]}, "structure_after_r2SCAN": {"cell_angstrom": [10.5, 10.5, 29.0], "elements": "O O Si O O O O Si O O O Si O O O Si O Si Si O O O O O O O Si O Si Si O O O Si O O Si O Si O Si O O O O Si O O Si O Si O O O O Si O O Si O O Si Si O O Si Si O Si Si O O O O Hf O O O O O O O O O Hf Hf O Hf Hf O O Hf O Hf O O O Hf O Hf Hf O O O O O O Hf Hf O O O Hf Hf O O Hf O Hf O O Hf O O O Hf O O O O Hf Hf O Hf O O O Hf O O O O Hf Hf O Mg O Pm Pm O O O O Pm Mg O O Pm O O O Pm Pm", "tags": "1000100110000110010010110010011010101111100110011111001110000100111100112212111222122212111221121121212122212211121212112222122111122211211121211111111111111111111", "positions_angstrom": [[6.474, 9.18, 9.841], [10.329, 9.98, 5.424], [3.38, 1.358, 6.128], [6.757, 5.049, 8.321], [10.163, 0.024, 12.244], [6.169, 8.656, 5.624], [4.841, 9.188, 7.806], [3.089, 1.728, 14.723], [3.258, 6.795, 11.702], [3.032, 5.545, 5.199], [8.821, 7.913, 5.5], [7.364, 7.682, 6.168], [7.902, 3.769, 6.352], [7.977, 7.257, 10.362], [3.406, 2.047, 10.514], [0.332, 0.782, 6.243], [10.494, 8.426, 7.533], [4.226, 2.076, 9.119], [10.331, 9.633, 8.622], [9.469, 2.91, 8.348], [8.982, 4.363, 10.46], [4.723, 3.605, 8.948], [4.818, 6.269, 9.636], [5.254, 0.822, 9.356], [10.488, 4.592, 6.644], [1.016, 7.548, 5.234], [10.16, 3.586, 9.673], [3.54, 8.05, 5.862], [9.413, 3.357, 6.788], [4.426, 7.366, 10.756], [0.89, 4.704, 14.974], [0.295, 0.471, 7.846], [0.304, 2.523, 10.668], [10.304, 8.426, 5.902], [2.096, 0.303, 11.805], [1.853, 0.997, 5.807], [0.886, 9.772, 11.511], [5.658, 7.59, 11.849], [3.512, 1.119, 11.846], [6.994, 2.113, 15.795], [10.502, 5.414, 13.808], [9.912, 2.078, 5.92], [6.963, 6.157, 5.864], [6.19, 4.459, 10.922], [0.81, 4.637, 9.111], [3.625, 4.202, 5.965], [1.872, 6.428, 7.365], [0.754, 9.431, 9.942], [7.738, 8.414, 9.23], [4.0, 8.82, 10.158], [5.635, 4.839, 9.48], [1.553, 1.16, 14.893], [3.558, 1.579, 7.734], [3.666, 2.724, 5.276], [9.282, 1.698, 14.434], [5.077, 9.721, 9.29], [4.769, 0.238, 12.14], [4.324, 0.111, 5.66], [2.386, 6.914, 5.881], [5.187, 4.408, 6.333], [7.48, 7.823, 7.767], [7.343, 7.416, 11.863], [4.714, 9.126, 6.205], [2.556, 3.998, 7.189], [9.783, 6.727, 14.401], [7.652, 1.788, 14.308], [2.083, 7.133, 12.762], [9.638, 4.222, 13.161], [6.7, 4.818, 6.71], [1.29, 4.928, 7.601], [7.218, 2.724, 13.098], [8.825, 9.595, 9.156], [6.621, 5.602, 23.423], [1.371, 8.356, 21.662], [1.406, 3.479, 19.201], [1.363, 5.628, 21.471], [4.271, 8.842, 17.112], [10.094, 4.361, 19.818], [1.924, 5.248, 18.26], [4.875, 8.357, 21.651], [4.873, 0.382, 21.466], [6.621, 0.351, 23.418], [9.398, 7.195, 19.245], [3.118, 5.603, 23.417], [10.124, 9.475, 21.96], [8.369, 1.638, 23.056], [3.384, 4.116, 19.872], [8.37, 6.887, 23.053], [1.357, 0.305, 19.333], [10.084, 9.469, 15.354], [9.067, 5.786, 17.012], [4.871, 1.64, 23.049], [4.87, 3.106, 21.66], [4.642, 8.995, 18.997], [3.801, 7.131, 19.244], [10.121, 8.04, 23.488], [6.49, 5.406, 18.519], [8.428, 9.002, 18.993], [6.619, 8.043, 23.475], [2.236, 4.482, 16.317], [4.871, 6.892, 23.044], [0.959, 7.667, 17.027], [6.619, 2.792, 23.484], [10.507, 1.842, 19.387], [1.367, 3.103, 21.66], [10.118, 5.598, 23.423], [8.377, 8.352, 21.662], [7.84, 4.295, 12.02], [10.116, 4.222, 21.953], [10.117, 2.79, 23.48], [5.673, 8.553, 14.668], [6.468, 5.024, 15.439], [4.381, 5.405, 18.552], [3.117, 4.224, 21.953], [7.226, 0.228, 14.153], [3.124, 8.042, 23.474], [6.624, 3.814, 16.85], [10.124, 0.35, 23.432], [8.45, 2.04, 19.492], [4.011, 0.497, 15.211], [3.118, 2.792, 23.48], [3.124, 9.475, 21.949], [8.376, 0.376, 21.475], [4.872, 5.627, 21.467], [8.384, 0.478, 18.326], [1.369, 1.639, 23.052], [3.125, 0.351, 23.417], [3.38, 3.131, 15.45], [2.767, 7.356, 14.224], [6.587, 8.997, 19.775], [4.736, 2.122, 19.456], [6.621, 4.224, 21.954], [8.367, 3.099, 21.66], [1.368, 6.889, 23.052], [1.234, 2.983, 17.286], [10.308, 9.496, 19.833], [8.368, 5.627, 21.471], [8.576, 5.427, 18.794], [2.86, 9.456, 19.825], [5.139, 0.473, 18.496], [1.366, 0.38, 21.471], [3.934, 5.659, 16.609], [6.627, 9.475, 21.949], [9.673, 7.6, 16.176], [1.34, -0.084, 17.442], [9.045, 9.802, 13.659], [7.824, 8.736, 12.584], [2.309, 9.237, 15.714], [10.268, 1.219, 16.445], [3.134, 2.134, 13.113], [6.612, 2.69, 20.0], [8.06, 8.541, 17.138], [1.229, 8.438, 12.359], [1.332, 7.264, 19.247], [6.04, 9.603, 12.978], [2.692, 1.802, 19.482], [1.099, 5.86, 12.69], [5.977, 10.208, 16.151], [4.917, 3.332, 17.859], [7.473, 6.095, 12.774], [8.338, 3.35, 17.994], [0.488, 2.153, 12.784], [5.096, 6.513, 14.501]]}, "notes_on_the_results": {"known_limit": "Where our DFT code holds a lanthanide's 4f shell in the core, it uses pslibrary's PAW files with an added f projector. That projector was set by agreement with VASP, so a repeat in VASP isn't wholly independent. "}, "run_times": ["melt and quench of 2 cells with the learned potential PET-MAD, 64 runs (163 atoms): 2,687 to 6,973 s each on 4 vCPUs (AMD EPYC, Intel Xeon).", "r²SCAN relaxation in our DFT code, 128 runs (163 atoms): 160 to 1,145 s each on 16 vCPUs (AMD EPYC, Intel Xeon).", "HSE06 single point in our DFT code, 4 runs (163 atoms): 549 to 961 s each on 16 vCPUs (AMD EPYC, Intel Xeon)."]}